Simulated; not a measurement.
{"formula": "Ca4ZnGa", "space_group": "P4/mmm", "property": "orbital make-up of the electronic states", "method": {"name": "r²SCAN, with Löwdin's projections of the states", "program": "our DFT code", "known_error": "In our tests on 61 crystals, our DFT code and VASP agreed within 0.05 eV on a centre and 1 point on a share nine times in ten, but another choice of orbitals often changes a share by 10 to 60% of itself, and typically moves a centre by 0.1 eV, or by 0.3 for an early metal's d and 0.7 for a metal's p."}, "notes": ["Our DFT code projects the states on free atoms' orbitals, made orthogonal by Löwdin's method, and our own script averages over energy, so counts and shares are approximate.", "A shell's centre is the mean energy of the middle 80% of its filled states, over all its element's atoms, and its marks are the means around their 10% and 90% points. Its count includes its share of the bonds, so a formally empty shell has one too.", "In our tests against measurement (in arXiv:1505.05245 and arXiv:2007.11150), r²SCAN put the d states of Zn and Cd 1.6 to 3.2 eV too high.", "Energies are from the Fermi level, and states are counted down to −17 eV. A shell may have gaps between its marks, so its centre is a mean and needn't be a level. Weight in a distant band can pull a mark far out, and the centre too.", "Densities of states are of both spins, and are converged to about 5%, except beside narrow peaks and in dips. Those at the Fermi level are averaged over about 0.1 eV, so beside a steep edge they take in its tail.", "The rest of the states lies in shells that aren't named, such as most elements' outer s, or in no orbital, as between the atoms. Most metals' empty p shells aren't projected on, so their neighbours' counts and shares take in part of that weight.", "The empty d shell of Ca is projected on for the shares, and not for the counts.", "The d shell of Ca is wide enough to take in part of the neighbours' states, so its weight at the Fermi level can be too high."], "caution": "The crystal's structure or ground state is in some doubt; see the notes after the results.", "structure": {"cell": {"a": 3.683, "c": 13.361}, "sites": [["Ca", "2g", 0, 0, 0.367], ["Ca", "2h", 0.5, 0.5, 0.1331], ["Zn", "1a", 0, 0, 0], ["Ga", "1d", 0.5, 0.5, 0.5]], "relaxed_in": "r²SCAN", "starting_structure": "a calculated one from the Alexandria database"}, "values": {"filled_shells": {"Zn 3d": {"electrons_per_atom": 10.0, "centre_eV": -7.15, "lower_mark_eV": -7.2, "upper_mark_eV": -7.1}, "Ga 4s": {"electrons_per_atom": 1.7, "centre_eV": -5.78, "lower_mark_eV": -7.0, "upper_mark_eV": -2.6}, "Ga 4p": {"electrons_per_atom": 3.1, "centre_eV": -1.36, "lower_mark_eV": -3.3, "upper_mark_eV": -0.3}}, "states_at_the_fermi_level_per_eV_per_atom": 0.7, "mean_states_per_eV_per_atom_in_ranges_from_the_fermi_level": {"−1.5 to 0 eV": 0.64, "−0.3 to 0 eV": 0.66, "0 to 0.3 eV": 0.62, "0 to 1.5 eV": 0.78}, "shares_at_the_fermi_level_percent": {"Ca 3d": 57, "Ga 4p": 13, "Ga 4s": 1, "the rest": 29}, "states_at_the_fermi_level_per_eV_per_atom_of_its_element": {"Ca 3d": 0.6, "Zn 3d": 0.008, "Ga 4s": 0.038, "Ga 4p": 0.54}}, "ground_state": {"method": "r²SCAN", "program": "our DFT code", "energy_above_hull_meV_per_atom": 33, "magnetic_order": "ferromagnetic", "kind_of_order_is_decided_in_this_method": false}, "notes_on_the_results": {"notes": ["Within 1.5 eV of the Fermi level the density of states, per eV and atom and averaged over about 0.1 eV, is highest (1.32) at +1.30 eV. Within 1.5 eV of the Fermi level it is lowest (0.42) at −1.40 eV.", "The remaining notes are on the crystal's structure and ground state.", "The magnetic order is undecided, since the lowest states are too close to rank with confidence. DFT often gives a metal weak moments that the real one lacks, so this one's may not be real."]}, "run_times": {"this_property": ["Our DFT code, r²SCAN single point with density of states, 2 runs (6 atoms, 300 k-points, 1,620-point k-mesh for the density of states, spin-polarised): 26 to 28 s each on 16 vCPUs (AMD EPYC).", "Of these, the runs added for the analysis of the shells (methods run: r²SCAN) used 7.5 vCPU-minutes.", "Of these, the runs added for the analysis of the Fermi level (methods run: r²SCAN) used 6.9 vCPU-minutes.", "A calculation may also rest on runs that weren't added for it."]}}